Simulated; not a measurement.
{"formula": "Au2InTe4", "space_group": "I4_1/amd", "property": "electric field gradients and quadrupole couplings", "method": {"name": "r²SCAN+rVV10", "program": "dft", "known_error": "These runs use's own PAW data, which differ from the ground state's."}, "notes": ["The gradients are for atoms at rest. Vzz is the tensor's principal value of largest size. A coupling is the size of eQVzz/h, for the isotope's tabulated quadrupole moment Q (Stone, IAEA, INDC(NDS)-0833, 2021).", "Spin–orbit coupling is left out, which can move the gradients at and beside Au, In and Te. In our tests it moved some heavy elements' by next to nothing, and Bi's in Bi₂Se₃ by over half."], "caution": "Some of these results are doubtful; see the notes after them.", "values": {"sites": {"Au": {"Vzz_1e21_V_per_m2": 20.8, "asymmetry": 0.12, "Vzz_axis": "at 88° to its shortest bond (to Te)", "isotope": "197Au", "quadrupole_coupling_size_MHz": 275, "highest_NQR_line_MHz": 138}, "In": {"Vzz_1e21_V_per_m2": -7.18, "asymmetry": 0.0, "isotope": "115In", "quadrupole_coupling_size_MHz": 134, "highest_NQR_line_MHz": 22.3}, "Te": {"Vzz_1e21_V_per_m2": -24.8, "asymmetry": 0.57}}}, "structure": {"origin_choice": 2, "cell": {"a": 7.673, "c": 14.734}, "sites": [["Au", "8c", 0, 0, 0], ["In", "4b", 0, 0.25, 0.375], ["Te", "16h", 0, 0.0037, 0.7674]], "relaxed_in": "r²SCAN+rVV10", "starting_structure": "a calculated one from the Alexandria database"}, "ground_state": {"method": "r²SCAN+rVV10", "program": "dft", "energy_above_hull_meV_per_atom": 99, "magnetic_order": "none"}, "notes_on_the_results": {"notes": ["Among the atoms of Au, Vzz lies along 4 different directions.", "By Löwdin's projections in the DFT code, Au's d orbitals hold 9.61 electrons, and dxy + dx²−y² − (dxz + dyz)/2 − dz² is −0.24, with z along the axis of Vzz. These counts move charge from anions to cations, so they compare only between sites with like neighbours, and to about 0.03 electron. A positive imbalance makes Vzz more positive, but uneven p orbitals, which aren't counted, often outweigh it.", "The gradient at Au is less sure than the known error says. Those of linear gold(I) were 11 to 38% too small, and those of square-planar gold(III) up to 1.9 mm/s off, most of all where the measured one is near zero.", "At In and Te, a coarser mesh of k-points may change the gradient by up to a quarter, or by 0.04 × 10²¹ V/m² where it is small."]}, "run_times": {"this_property": ["r²SCAN+rVV10 single point with electric field gradients (14 atoms, 432 k-points): 42 s on 4 vCPUs (Intel Xeon).", "r²SCAN+rVV10 single point with electric field gradients on a coarser k-mesh as a check (14 atoms, 200 k-points): 71 s on 4 vCPUs (Intel Xeon).", "r²SCAN+rVV10 single point (14 atoms, 200 k-points): 13 s on 16 vCPUs (AMD EPYC).", "Together these used 11 vCPU-minutes."]}}